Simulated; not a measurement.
{"formula": "SrGa2O4", "space_group": "P2_1/c", "property": "surface energy and band edges", "of": {"face": "(1 0 0)", "termination": "half a plane of O, with half a plane of Sr at 0.18 Å, half a plane of O at 0.35 Å and O at 1.45 Å beneath it as cut"}, "method": {"name": "r²SCAN on a slab, with HSE06 for the band edges that are marked so", "program": "dft", "known_error": "In our tests on ten faces, ionisation energies were on average 0.4 eV off in HSE06 and 0.8 in r²SCAN, and up to 1.1 and 1.7 too low (MgO), and seven faces' affinities 0.3 and 0.4 eV off on average, and up to 0.9 and 1.2; the surface energy is untested."}, "notes": ["The band edges are the crystal's own, and leave out the face's states in the gap.", "The cut isn't flat, but goes round some atoms.", "The cut breaks 10.4 Sr–O (2.49 to 3.07 Å) and 4.2 Ga–O (1.84 to 1.85 Å) bonds per nm², for the two new faces together.", "The slab is bare and stoichiometric. A learned potential (PET-OMat) chose its cut and starting positions, from which r²SCAN relaxed it, with its middle held. A reconstruction may have been missed.", "The remaining notes are on the crystal's structure and ground state.", "The gap in r²SCAN is typically 20 to 30% too narrow, by our tests."], "values": {"surface_energy_J_per_m2": 1.12, "ionisation_energy_eV": 5.99, "electron_affinity_eV": 2.14, "ionisation_energy_hse06_eV": 6.75, "electron_affinity_hse06_eV": 1.82, "gap_at_face_eV": 2.71, "filled_surface_states_above_valence_top_eV": 1.13, "tensile_surface_stress_averaged_over_directions_N_per_m": -0.4, "outer_atoms_move_out_from_slab_middle_A": {"O": -0.06}}, "structure": {"cell": {"a": 8.387, "b": 8.99, "c": 10.687, "beta": 93.98}, "sites": [["Sr", "4e", 0.0041, 0.2119, 0.3692], ["Sr", "4e", 0.4639, 0.7374, 0.151], ["Ga", "4e", 0.1777, 0.0559, 0.1402], ["Ga", "4e", 0.2201, 0.5645, 0.3697], ["Ga", "4e", 0.2945, 0.1078, 0.6206], ["Ga", "4e", 0.3043, 0.5948, 0.8901], ["O", "4e", 0.0212, 0.0114, 0.8203], ["O", "4e", 0.1524, 0.2439, 0.076], ["O", "4e", 0.2173, 0.5647, 0.0419], ["O", "4e", 0.2261, 0.7495, 0.2926], ["O", "4e", 0.2594, 0.5859, 0.5395], ["O", "4e", 0.2829, 0.0792, 0.2983], ["O", "4e", 0.3516, 0.0585, 0.7859], ["O", "4e", 0.4903, 0.161, 0.5669]], "relaxed_in": "r²SCAN", "starting_structure": "a calculated one from the Materials Project", "slab": {"atoms": 168, "thickness_A": 25.1, "surface_cell": {"a": 8.99, "b": 10.69, "gamma": 90.0}}}, "ground_state": {"method": "r²SCAN", "program": "dft", "energy_above_hull_meV_per_atom": 0, "magnetic_order": "none"}, "notes_on_the_results": {"notes": ["Another cut of this face gives 1.05 J/m²."]}, "run_times": {"this_property": ["The learned potential PET-OMat, first guess at the structure, which DFT may not use (56 atoms): 17 s on 4 vCPUs (Intel Xeon).", "The learned potential PET-OMat, screening and relaxations of candidate slabs, 4 runs: from 2.9 min (at most 128 atoms, 1 face) to 22 min (at most 200 atoms, 4 faces) on 16 vCPUs, summing to 47 min.", "r²SCAN relaxation in a fixed cell, 2 runs (112 atoms, 4 k-points, cell with vacuum): 77 s (7 steps) and 2.1 min (8 steps) on 16 vCPUs (AMD EPYC).", "r²SCAN single point, 2 runs: 8 s (56 atoms, 18 k-points) and 76 s (112 atoms, 6 k-points, cell with vacuum) on 16 vCPUs.", "r²SCAN single point (56 atoms, 18 k-points): 25 s on 4 vCPUs (AMD EPYC 9R45).", "r²SCAN single point (112 atoms, 6 k-points, cell with vacuum): 4 s on one H100 GPU.", "r²SCAN relaxation in a fixed cell, 6 runs (4 k-points, cell with vacuum): from 30 s (56 atoms, 6 steps) to 3.5 min (168 atoms, 9 steps) on 16 vCPUs (AMD EPYC), summing to 11 min.", "r²SCAN single point, 11 runs: from 16 s (56 atoms, 3×3×3 k-mesh) to 2.1 min (168 atoms, 6 k-points, cell with vacuum) on 16 vCPUs (AMD EPYC), summing to 11 min.", "r²SCAN single point with band energies, 5 runs: from 11 s (56 atoms, 12 k-points, bands at 1 k-point) to 6.7 min (168 atoms, 6 k-points, bands at 17 k-points, cell with vacuum) on 16 vCPUs (AMD EPYC), summing to 18 min.", "r²SCAN single point with band energies (56 atoms, 8 k-points, bands at 1 k-point): 23 s on 4 vCPUs (AMD EPYC).", "HSE06 single point (56 atoms, 8 k-points): 32 s on 32 vCPUs (AMD EPYC).", "HSE06 single point, 3 runs (4 k-points, cell with vacuum): from 69 s (56 atoms) to 4.2 min (112 atoms) on 16 vCPUs (AMD EPYC), summing to 9.2 min.", "Together these used 27 vCPU-hours and 4 s of an H100.", "These runs were for 4 cuts of its faces together."]}}